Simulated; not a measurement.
{"formula": "FeInO", "space_group": "P4/mmm", "property": "electric field gradients and quadrupole couplings", "method": {"name": "r²SCAN+rVV10", "program": "dft", "known_error": "In our tests on 74 crystals, none a known magnet or with a U, 83 quadrupole couplings lay typically 10% from the measured ones, but small ones can be far off, and in four salts with nearly degenerate d orbitals Fe's Mössbauer splittings were mostly 1.6 to 3 times too large."}, "notes": ["The gradients are for atoms at rest. Vzz is the tensor's principal value of largest size. A coupling is the size of eQVzz/h, for the isotope's tabulated quadrupole moment Q (Stone, IAEA, INDC(NDS)-0833, 2021).", "Spin–orbit coupling is left out, which can move the gradients at and beside In. In our tests it moved some heavy elements' by next to nothing, and Bi's in Bi₂Se₃ by over half.", "The remaining notes are on the crystal's structure and ground state.", "Without a U, r²SCAN+rVV10 can turn an insulating oxide or halide with moments into a metal.", "r²SCAN+rVV10 can give a metal moments that are too large, or that the real one lacks, and can choose the wrong order."], "caution": "Some of these results are doubtful; see the notes after them.", "values": {"sites": {"Fe": {"Vzz_1e21_V_per_m2": 7.19, "asymmetry": 0.01}, "In": {"Vzz_1e21_V_per_m2": 13.6, "asymmetry": 0.03, "Vzz_axis": "along c (towards a neighbouring Fe)", "isotope": "115In", "quadrupole_coupling_size_MHz": 254, "highest_NQR_line_MHz": 42.3}, "O": {"Vzz_1e21_V_per_m2": -4.02, "asymmetry": 0.09, "isotope": "17O", "quadrupole_coupling_size_MHz": 2.49, "highest_NQR_line_MHz": 0.745}}}, "structure": {"cell": {"a": 2.86, "c": 6.112}, "sites": [["Fe", "1a", 0, 0, 0], ["In", "1b", 0, 0, 0.5], ["O", "1c", 0.5, 0.5, 0]], "relaxed_in": "r²SCAN+rVV10", "starting_structure": "a calculated one from the Alexandria database"}, "ground_state": {"method": "r²SCAN+rVV10", "program": "dft", "energy_above_hull_meV_per_atom": 396, "magnetic_order": "antiferromagnetic"}, "notes_on_the_results": {"notes": ["By Löwdin's projections, In's p orbital along the axis of Vzz holds 0.56 electrons, and the two across it 0.66 each on average. These counts move charge from anions to cations, so they compare only between sites with like neighbours, and to about 0.03 electron. In our tests an imbalance of under 0.2 electron followed the gradient poorly.", "At Fe and O, a coarser mesh of k-points may change the gradient by up to a quarter, or by 0.04 × 10²¹ V/m² where it is small.", "The gradients are those of the magnetic state, whose order, uneven filling of the orbitals or slight distortion can give a site a gradient or an asymmetry that the structure's symmetry forbids. Where it makes a site's atoms differ, the largest is given. Vzz runs from −4.02 to −3.72 at O. An NQR line leaves out the hyperfine field of that order, which would split it.", "The remaining notes are on the crystal's structure and ground state.", "The crystal's strongest bonds, judged by their lengths, formed layers before its relaxation, and now form a three-dimensional network.", "In its magnetic order, a distortion shifts atoms by up to 0.02 Å, which is averaged out in the structure that is given."]}, "run_times": {"this_property": ["r²SCAN+rVV10 single point with electric field gradients, 2 runs (12 atoms, spin-polarised): 29 s (432 k-points) and 61 s (960 k-points) on 16 vCPUs (Intel Xeon).", "r²SCAN+rVV10 single point (12 atoms, 432 k-points, spin-polarised): 39 s on 16 vCPUs (Intel Xeon).", "Together these used 34 vCPU-minutes."]}}